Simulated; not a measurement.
{"formula": "CrNb2S6", "space_group": "C2/m", "property": "magnetocrystalline anisotropy and orbital moments", "method": {"name": "r²SCAN with spin–orbit coupling, in the projected form, by second variation, summed by tetrahedra", "program": "dft", "known_error": "On 20 ferromagnetic metals in our tests, given their measured structures and orders, it had the measured easy direction for 16 and the anisotropy constant within a factor of two for 10, but another order can reverse its sign. r²SCAN has no unique form for spins that can tilt. On 60 random magnets with small cells, in the DFT code but with smearing, older PAW data and coarser k-meshes, the spin–orbit part in its multicollinear form, which we trust less, differed from the projected form's by a median of 21%, and had the other sign for 6. In the projected form, second variation came within 10% of self-consistent runs for 56 of the 58 of those that had both."}, "notes": ["These values belong to the calculated collinear order, which may well not be the real one, and another order would have others.", "The anisotropy is for 0 K, and includes the dipolar energy. We haven't tested the orbital moments against measurements.", "The remaining notes are on the crystal's structure and ground state.", "Without a U, r²SCAN+rVV10 can turn an insulating sulfide or selenide with moments into a metal, as r²SCAN did GaV₄S₈ in our tests, though most such metals had no gap in HSE06 either.", "r²SCAN+rVV10 can give a metal moments that are too large, or that the real one lacks, and can choose the wrong order."], "caution": "The crystal's structure or ground state is in some doubt; see the notes after the results.", "values": {"anisotropy_constant_MJ_per_m3": 0.028, "anisotropy_energy_meV_per_magnetic_atom": 0.031, "easy_axis": "[0.90 0 1]", "hard_axis": "b", "direction_is_clear_of_the_k_point_error": true, "spin_magnetisation_T": 0.17, "orbital_moments_μB": {"spins along [0.90 0 1]": {"Cr": -0.017, "Nb": -0.005}, "spins along [−0.12 0 1]": {"Cr": -0.011, "Nb": -0.005}}}, "structure": {"cell": {"a": 15.398, "b": 3.391, "c": 7.18, "beta": 107.96}, "sites": [["Cr", "2a", 0, 0, 0], ["Nb", "4i", 0.3429, 0, 0.6737], ["S", "4i", 0.1631, 0, 0.0827], ["S", "4i", 0.1685, 0, 0.5831], ["S", "4i", 0.4953, 0, 0.2339]], "relaxed_in": "r²SCAN+rVV10", "starting_structure": "a calculated one from the Alexandria database"}, "ground_state": {"method": "r²SCAN+rVV10", "program": "dft", "energy_above_hull_meV_per_atom": 52, "magnetic_order": "ferromagnetic", "kind_of_order_is_decided_in_this_method": false}, "notes_on_the_results": {"notes": ["Spin–orbit coupling is added to the collinear state by second variation. In r²SCAN the spin moments within atomic spheres are Cr 2.52, Nb −0.06 μB.", "The easiest direction is [0.90 0 1]. Spins along [−0.12 0 1] cost 0.0312 meV per magnetic atom more, and along b, the hardest, 0.0323. The barrier between the first two is K = 0.0280 MJ/m³, to within about 0.0028 from the k-points and how they are summed.", "In meV per magnetic atom, the energy along [−0.12 0 1] less that along [0.90 0 1] is made of +0.0302 from spin–orbit coupling in second variation with smearing, +0.0058 from removing the smearing and −0.0048 from the dipolar fields between the atoms (without a sample's shape). Half the change in each element's spin–orbit energy is Cr −0.0113, Nb +0.0455, S −0.0042. That splits what two elements cause together equally between them, and would add up to the first part if second order were exact.", "Orbital moments are means over a site's atoms, projected on orthogonalised (Löwdin) atomic orbitals, in second variation, and positive where parallel to the atom's spin.", "The anisotropy field 2|K|/M would be 0.42 T and the hardness 1.13, but no field, magnetic hardness or energy product is given as a value where μ₀M is under 0.2 T.", "The dipolar part is summed over the spin density of the run without spin–orbit coupling. It leaves out each atom's field on itself, taking an atom to be all the points that lie nearest to it. With touching spheres as the atoms, it would be −0.0049 meV per magnetic atom, in place of −0.0048.", "In its projected form, r²SCAN sees the spin density only along the direction that is being tested, so a tilt of the spins away from that direction has no exchange field.", "The finest k-mesh has 2,160 points. The directions' energies are summed on it by tetrahedra, which have no smearing but converge more slowly with the k-mesh. The density, the spin and orbital moments and the elements' shares have a Gaussian smearing of 0.1 eV. The PAW data and the cutoff, of 528 eV, are the defaults of the DFT code.", "The remaining notes are on the crystal's structure and ground state.", "The magnetic order is undecided, since the lowest states are too close to rank with confidence."]}, "run_times": {"this_property": ["r²SCAN single point (9 atoms, 270 k-points, spin-polarised): 32 s on 4 vCPUs (Intel Xeon).", "NumPy and SciPy, dipolar sum over the spin density: 6 s on 4 vCPUs (Intel Xeon).", "r²SCAN single point with force-theorem magnetic anisotropy, continued from the converged state (9 atoms, 270 k-points, 2,160-point k-mesh for the non-self-consistent bands, spin-polarised): 5.1 min on 4 vCPUs (Intel Xeon).", "Together these used 23 vCPU-minutes."]}}